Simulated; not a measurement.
{"material": "P6₃/mmc Ta₃AlC₂(0001) on Pm-3m NbRh₃(111)", "family": "joints between two conductors", "design": {"substrate": "NbRh3", "film": "Ta3AlC2", "fit": 1}, "method": "One abrupt interface between two stoichiometric slabs in vacuum, at 0 K, with the film strained to the substrate. Indices are on the axes of each space group's standard setting. Each crystal was relaxed beforehand in r²SCAN+rVV10 in VASP. The learned potential PET-MAD ranked its faces and endings, and with D3 chose the arrangement, and but for magnetic metals and some other magnets set the film's thinning and inner displacements and each slab's far face, which DFT holds as they are. r²SCAN+rVV10 in our DFT code (PAW, 480 eV, dipole correction) relaxed up to 6 Å on each side of the interface, and the same atoms of each slab alone, for up to three pairs of endings. The values are those of the pair with the highest work of separation less the cost of its two cuts, which is the potential's less what the bare slabs gain in DFT.", "check_against_measurements": {"summary": "The works were compared with published values for 30 pairs. The 6 pairs of solid elements, whose values rest on estimated surface energies, were 0.27 J/m² off (root mean square), but the 24 of a metal on a carbide, nitride or boride, mostly measured as liquid drops and then raised by 28% (the median by which the solid metals' calculated surface energies exceed their liquids' measured surface tensions), were 1.3 J/m² too high on average, and their differences hardly beat predicting none (1.15 against 1.26 J/m²). The work functions of 41 faces, nearly all of elements, were 0.31 eV off, and 0.11 eV too low on average. Works between other compounds, and the distance, are unchecked. About a fifth of the library was added after this comparison: most of its magnets, ordered alloys and semimetals, every crystal of over 24 atoms, and those with Pr, Nd or a noble gas.", "properties": {"work of separation": {"bar": "missed, with an error in a change of 1.18 J/m², against a bar of 0.45 and 1.44 for predicting no change", "least_change_taken_as_resolved": "1.45 J/m²"}, "contact potential": {"bar": "missed, with an error in a change of 0.41 eV, against a bar of 0.30 and 0.82 for predicting no change", "least_change_taken_as_resolved": "0.45 eV"}}}, "warnings": ["Nothing tests how far the two crystals would react in time, or whether this interface could be grown. Other faces, endings or oxygen contents can give very different values."], "substrate": {"formula": "NbRh3", "space_group": "Pm-3m", "lattice_lengths_A": [3.86, 3.86, 3.86], "face": "(111)", "cells_in_the_ending": 1, "outer_planes_before_relaxing": "NbRh₃, NbRh₃ at 2.2 Å", "on_the_relaxed_bare_face": "each element's outermost atom lies at a depth of 0.0 Å for Rh and 0.1 Å for Nb", "bare_work_function_eV": 5.07}, "film": {"formula": "Ta3AlC2", "space_group": "P6_3/mmc", "lattice_lengths_A": [3.081, 3.081, 19.154], "face": "(0001)", "cells_in_the_ending": 1, "outer_planes_before_relaxing": "Ta, C at 1.3 Å, Ta at 2.6 Å", "on_the_relaxed_bare_face": "each element's outermost atom lies at a depth of 0.0 Å for Ta, 1.1 Å for C and 7.1 Å for Al", "note": "The lattice lengths are the unstrained crystal's, and the bare levels the strained film's.", "bare_work_function_eV": 5.05}, "fit": "3 cells of Ta₃AlC₂(0001) on 1 of NbRh₃(111), with [01-10] along [10-1], in 25.8 Å² and 60 atoms; the film is strained by +2.3% and +2.3% in the plane and −2.1% along its normal", "values": {"work_of_separation_J_per_m2": 5.63, "shortest_distance_across_A": 2.48, "contact_potential_eV": -0.01}, "standard_errors": {}, "definitions": {"work_of_separation_J_per_m2": "The energy to part the interface into two relaxed slabs, with the film still strained.", "shortest_distance_across_A": "The shortest distance between an atom of the substrate and one of the film.", "contact_potential_eV": "The film's work function less the substrate's, on the bare faces that join."}, "search": ["the learned potential PET-MAD, with D3's dispersion, relaxed 32 placings of 2 pairs of endings, and has a work of separation of 5.91 J/m² for this one", "NbRh₃ ends, before relaxing and in one cell of its face, in NbRh₃, NbRh₃ at 2.2 Å", "Ta₃AlC₂ ends, before relaxing and in one cell of its face, in Ta, C at 1.3 Å, Ta at 2.6 Å"], "other_endings": ["in the same DFT with Ta₃AlC₂ ending in Al, Ta at 2.2 Å, which ranks 0.95 J/m² behind: contact potential −0.83 eV and work of separation 4.70 J/m², with a bare work function of 4.23 eV for Ta₃AlC₂ and Al–Rh nearest across (its joined cell's furthest atom, of Al, moved 0.89 Å)"], "bonding": "shortest distance across 2.48 Å (Ta–Rh, the film's atom first); contacts within 1.17 times their covalent radii and 0.7 Å of both atoms' shortest: Ta–Rh 23.3 per nm² at 2.48–3.16 Å, Ta–Nb 3.9 per nm² at 2.89 Å", "structure": {"cell_A": [[5.458, 0.0, 0.0], [-2.729, 4.727, 0.0], [0.0, 0.0, 43.2]], "symbols": "Nb Rh Rh Rh Nb Rh Rh Rh Nb Rh Rh Rh Nb Rh Rh Rh Nb Rh Rh Rh Nb Rh Rh Rh Al Ta C Ta C Ta Al Ta C Ta C Ta Al Ta C Ta C Ta Al Ta C Ta C Ta Al Ta C Ta C Ta Al Ta C Ta C Ta", "substrate_atoms": 24, "positions_from_the_learned_potential_A": [[2.73, 1.58, 6.74], [-1.35, 3.93, 6.64], [0.0, 1.6, 6.64], [1.34, 3.93, 6.64], [-0.01, 3.15, 8.74], [4.09, 0.79, 8.85], [2.73, 3.16, 8.85], [1.36, 0.79, 8.85], [0.0, 0.0, 11.07], [1.36, 2.36, 11.07], [2.73, -0.0, 11.07], [-1.36, 2.36, 11.07], [2.73, 1.59, 13.22], [-1.36, 3.93, 13.28], [0.01, 1.58, 13.28], [1.36, 3.95, 13.27], [-0.02, 3.11, 15.57], [4.09, 0.8, 15.48], [2.69, 3.15, 15.47], [1.4, 0.77, 15.5], [0.07, 0.06, 17.58], [1.37, 2.27, 17.84], [0.12, 4.65, 17.77], [4.01, 2.37, 17.72], [2.98, 2.09, 36.56], [2.05, 0.52, 34.4], [1.15, 2.09, 33.2], [2.97, 2.09, 31.91], [2.06, 0.52, 30.62], [1.15, 2.09, 29.41], [2.97, 2.09, 27.22], [1.15, 2.09, 25.03], [2.06, 0.52, 23.85], [2.98, 2.09, 22.56], [1.16, 2.1, 21.31], [2.0, 0.53, 20.07], [0.25, 3.67, 36.56], [-0.67, 2.09, 34.4], [-1.58, 3.67, 33.2], [0.24, 3.67, 31.91], [-0.67, 2.09, 30.62], [-1.58, 3.67, 29.41], [0.24, 3.67, 27.22], [-1.58, 3.67, 25.03], [-0.67, 2.09, 23.85], [0.24, 3.68, 22.56], [-1.57, 3.65, 21.24], [-0.61, 2.06, 20.04], [0.25, 0.51, 36.56], [2.05, 3.67, 34.4], [3.88, 0.51, 33.2], [0.24, 0.52, 31.91], [2.06, 3.67, 30.62], [3.88, 0.52, 29.41], [0.24, 0.52, 27.22], [3.88, 0.52, 25.03], [2.06, 3.67, 23.85], [0.24, 0.51, 22.56], [3.86, 0.53, 21.24], [2.04, 3.66, 20.09]], "relaxed_positions_A": [[2.73, 1.58, 6.74], [-1.35, 3.93, 6.64], [0.0, 1.6, 6.64], [1.34, 3.93, 6.64], [-0.01, 3.15, 8.74], [4.09, 0.79, 8.85], [2.73, 3.16, 8.85], [1.36, 0.79, 8.85], [0.0, 0.0, 11.07], [1.36, 2.36, 11.07], [2.73, 0.0, 11.07], [-1.36, 2.36, 11.07], [2.73, 1.58, 13.23], [-1.37, 3.94, 13.28], [0.0, 1.58, 13.28], [1.36, 3.95, 13.27], [-0.02, 3.12, 15.59], [4.09, 0.81, 15.49], [2.68, 3.14, 15.48], [1.4, 0.78, 15.5], [0.06, 0.06, 17.57], [1.37, 2.29, 17.84], [0.13, 4.67, 17.82], [4.02, 2.39, 17.77], [2.99, 2.09, 36.66], [2.07, 0.51, 34.5], [1.16, 2.09, 33.3], [2.98, 2.09, 32.01], [2.08, 0.51, 30.72], [1.17, 2.09, 29.51], [2.98, 2.09, 27.31], [1.16, 2.09, 25.12], [2.08, 0.52, 23.92], [2.99, 2.1, 22.62], [1.17, 2.08, 21.35], [2.04, 0.52, 20.09], [0.26, 3.66, 36.66], [-0.66, 2.09, 34.5], [-1.57, 3.66, 33.3], [0.26, 3.66, 32.01], [-0.65, 2.09, 30.72], [-1.56, 3.66, 29.51], [0.26, 3.67, 27.31], [-1.57, 3.67, 25.12], [-0.65, 2.09, 23.92], [0.26, 3.68, 22.63], [-1.56, 3.66, 21.29], [-0.6, 2.07, 20.08], [0.26, 0.51, 36.66], [2.07, 3.66, 34.5], [3.89, 0.51, 33.3], [0.26, 0.51, 32.01], [2.08, 3.66, 30.72], [3.9, 0.51, 29.51], [0.26, 0.51, 27.31], [3.89, 0.52, 25.12], [2.07, 3.66, 23.92], [0.26, 0.52, 22.63], [3.89, 0.52, 21.29], [2.04, 3.62, 20.11]], "largest_force_eV_per_A": 0.034}, "run_times": ["structure search with the learned potential PET-MAD and D3 (60 atoms): 131 s on 16 vCPUs (AMD EPYC).", "r²SCAN+rVV10 relaxation of a slab in our DFT code, 5 runs (24 to 60 atoms): 22 to 285 s each on 16 vCPUs (AMD EPYC, Intel Xeon).", "r²SCAN+rVV10 single point of a slab in our DFT code, 5 runs (24 to 60 atoms): 25 to 368 s each on 16 vCPUs (AMD EPYC, Intel Xeon)."]}